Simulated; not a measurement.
{"formula": "Ru2FeSn", "space_group": "Fm-3m", "property": "surface energy and work function", "of": {"face": "(1 1 0)", "termination": "Ru2FeSn, with Ru2FeSn at 2.19 Å beneath it as cut"}, "method": {"name": "r²SCAN on a slab", "program": "dft", "known_error": "In our r²SCAN tests on four faces of Fe and Ni, work functions were 0.25 to 1.0 eV too low, and Fe's mean surface energy matched measurement; other magnets' are untested."}, "notes": ["The slab was started in the crystal's magnetic order, and no other was tried at the face.", "The surface stress is rough: in our test on one face of a metal, it went from 0.8 to 1.9 N/m with the mesh and the thickness.", "The moments are sizes, for each element's outermost atoms, however deep those lie. Each is within a sphere whose radius is about 0.4 of its atom's shortest bond, so a change in that bond at the face changes the value by that alone.", "The cut breaks 14.8 Fe–Sn (3.09 Å), 14.8 Ru–Fe (2.68 Å), 14.8 Ru–Ru (3.09 Å) and 14.8 Ru–Sn (2.68 Å) bonds per nm², for the two new faces together.", "The slab is bare and stoichiometric. A learned potential (PET-OMat) chose its cut and starting positions, from which r²SCAN relaxed it. A reconstruction may have been missed, and no other thickness was tried.", "The values leave out spin–orbit coupling.", "The remaining notes are on the crystal's structure and ground state.", "r²SCAN can give a metal moments that are too large, or that the real one lacks, and can choose the wrong order."], "values": {"surface_energy_J_per_m2": 2.02, "work_function_eV": 4.47, "tensile_surface_stress_averaged_over_directions_N_per_m": 3.1, "outer_atoms_move_out_from_slab_middle_A": {"Fe": -0.11, "Ru": -0.09, "Sn": 0.2}, "moment_within_spheres_of_topmost_atoms_μB": {"Fe": 3.3, "Ru": 0.82}, "their_moment_within_spheres_in_the_crystal_μB": {"Fe": 3.35, "Ru": 0.56}}, "structure": {"cell": {"a": 6.184}, "sites": [["Ru", "8c", 0.25, 0.25, 0.25], ["Fe", "4a", 0, 0, 0], ["Sn", "4b", 0.5, 0.5, 0.5]], "relaxed_in": "r²SCAN", "starting_structure": "a measured one from the Crystallography Open Database", "slab": {"atoms": 20, "thickness_A": 10.9, "surface_cell": {"a": 4.37, "b": 6.18, "gamma": 90.0}}}, "ground_state": {"method": "r²SCAN", "program": "dft", "energy_above_hull_meV_per_atom": 0, "magnetic_order": "ferromagnetic"}, "run_times": {"this_property": ["The learned potential PET-OMat, first guess at the structure, which DFT may not use (4 atoms): 10 s on 4 vCPUs (AMD EPYC).", "The learned potential PET-OMat, screening and relaxations of candidate slabs, 3 runs (at most 96 atoms): from 19 s (1 face) to 75 s (8 faces) on 16 vCPUs (AMD EPYC), summing to 1.9 min.", "r²SCAN relaxation in a fixed cell, 6 runs (spin-polarised, cell with vacuum): from 21 s (12 atoms, 81 k-points, 5 steps) to 2.0 min (32 atoms, 45 k-points, 6 steps) on 16 vCPUs (AMD EPYC), summing to 6.4 min.", "r²SCAN single point, 8 runs (spin-polarised): from 19 s (12 atoms, 169 k-points, cell with vacuum) to 2.4 min (24 atoms, 104 k-points, cell with vacuum) on 16 vCPUs (AMD EPYC), summing to 9.9 min.", "r²SCAN single point, 3 runs (4 atoms, spin-polarised): from 72 s (3,211 k-points) to 2.5 min (3,510 k-points) on 4 vCPUs (AMD EPYC), summing to 5.0 min.", "Together these used 5.2 vCPU-hours.", "These runs were for 6 cuts of its faces together."]}}